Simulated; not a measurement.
{"formula": "Sr4N2BrCl", "space_group": "P2/m", "property": "orbital make-up of the electronic states", "method": {"name": "r²SCAN, with Löwdin's projections of the states", "program": "our DFT code", "known_error": "In our tests on 61 crystals, our DFT code and VASP agreed within 0.05 eV on a centre and 1 point on a share nine times in ten, but another choice of orbitals often changes a share by 10 to 60% of itself, and typically moves a centre by 0.1 eV, or by 0.3 for an early metal's d and 0.7 for a metal's p."}, "notes": ["Our DFT code projects the states on free atoms' orbitals, made orthogonal by Löwdin's method, and our own script averages over energy, so counts and shares are approximate.", "A shell's centre is the mean energy of the middle 80% of its filled states, over all its element's atoms, and its marks are the means around their 10% and 90% points. Its count includes its share of the bonds, so a formally empty shell has one too.", "What a shell has below the lowest energy that is counted, as in the 2s bands of N, O and F, is left out, so its count can be short.", "Energies are from the valence-band top, and states are counted down to −12 eV. A shell may have gaps between its marks, so its centre is a mean and needn't be a level. Weight in a distant band can pull a mark far out, and the centre too.", "The shares of the highest filled and the lowest empty state are means over any states that are degenerate with them. Those within 0.3 eV can differ, since a flatter band nearby can outweigh that state.", "The rest of the states lies in shells that aren't named, such as most elements' outer s, or in no orbital, as between the atoms. Most metals' empty p shells aren't projected on, so their neighbours' counts and shares take in part of that weight.", "The empty d shell of Sr is projected on for the shares, and not for the counts.", "The d shell of Sr is wide enough to take in part of the neighbours' states, so its weight in the filled states can be too high.", "These states are calculated without spin–orbit coupling, which would split Br 4p.", "The remaining notes are on the crystal's structure and ground state.", "The gap in r²SCAN is typically 20 to 30% too narrow, by our tests."], "structure": {"cell": {"a": 6.772, "b": 3.912, "c": 7.537, "beta": 107.48}, "sites": [["Sr", "2m", 0.2733, 0, 0.8153], ["Sr", "2n", 0.231, 0.5, 0.187], ["N", "1a", 0, 0, 0], ["N", "1e", 0.5, 0.5, 0], ["Br", "1f", 0, 0.5, 0.5], ["Cl", "1g", 0.5, 0, 0.5]], "relaxed_in": "r²SCAN", "starting_structure": "a calculated one from the Materials Project"}, "values": {"filled_shells": {"N 2p": {"electrons_per_atom": 4.9, "centre_eV": -0.33, "lower_mark_eV": -0.8, "upper_mark_eV": 0.0}, "Br 4p": {"electrons_per_atom": 5.7, "centre_eV": -4.37, "lower_mark_eV": -5.1, "upper_mark_eV": -3.7}, "Cl 3p": {"electrons_per_atom": 5.8, "centre_eV": -4.66, "lower_mark_eV": -5.1, "upper_mark_eV": -3.9}}, "shares_within_0.3_eV_of_the_valence_band_top_percent": {"N 2p": 75, "Sr 4d": 20, "the rest": 4}, "shares_within_0.3_eV_of_the_conduction_band_bottom_percent": {"Sr 4d": 94, "N 2p": 1, "the rest": 5}, "shares_of_the_highest_filled_state_percent": {"N 2p": 80, "Sr 4d": 14, "the rest": 5}, "shares_of_the_lowest_empty_state_percent": {"Sr 4d": 95, "the rest": 5}}, "ground_state": {"method": "r²SCAN", "program": "our DFT code", "energy_above_hull_meV_per_atom": 4, "magnetic_order": "none"}, "run_times": {"this_property": ["Our DFT code, r²SCAN single point with density of states, 2 runs (8 atoms, 112 k-points, 1,008-point k-mesh for the density of states): 16 to 24 s each on 16 vCPUs (Intel Xeon).", "Of these, the runs added for the analysis of the shells (methods run: r²SCAN) used 6.4 vCPU-minutes.", "Of these, the runs added for the analysis of the band edges (methods run: r²SCAN) used 4.3 vCPU-minutes.", "A calculation may also rest on runs that weren't added for it."]}}